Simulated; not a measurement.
{"film": "amorphous In₂O₃", "defect": "an oxygen vacancy", "method": "Plane-wave PAW DFT in VASP 6.6.1, with the potentials In_d, Ga_d_GW, Zn, O and H, at 450 eV, in a periodic amorphous cell of about 72 metal atoms, made self-consistent at the one k-point (¼, ¼, ¼). Each run begins with a rough one in PBEsol, which in a charged cell gives a BRMIX warning, as it starts from neutral atoms. Every run is a single point at a structure that r²SCAN relaxed in our DFT code, in a cell that a learned potential had quenched. A defect's structure is a minimum from a search about one site. It needn't be the lowest there, nor its charge the stable one. The cell has one defect for about 100 O, and a uniform background cancels any charge. Its O are matched to the perfect film's by the least movement, which also names any vacant site, and a distance from the defect is from the nearest of that site and its H. r²SCAN and LAK are meta-GGAs, and HSE06 is a screened hybrid. A shift is a core electron's binding energy, as XPS sees it, less its element's mean in the perfect cell. An initial-state shift has no hole, and is that of the depth of r²SCAN's 1s level, for the metals too. A shift with the hole comes from the cost in total energy of taking an electron from one atom's O 1s, In 3d, Ga 2p or Zn 2p shell and out of the cell, while the valence electrons relax, without spin, and the atoms and the other core electrons are held. That cost less the 1s level's depth is set against its mean over eight O, or two atoms of that metal, drawn at random from the perfect cell, and the difference is added to the initial-state shift. A defect's cell is aligned with the perfect one on the levels of the half of the atoms that lie furthest from the defect. The atoms described are any hydroxyl's O, the nearest metal to any H on metal and, where electrons are trapped, the nearby metal or pair of metals whose spheres gain most s electrons in r²SCAN. Beside an H, those must also match the metals that hold the electrons in our DFT code. If that leaves no O or no metal, the most changed one is added, which is that within 4 Å whose 1s level the defect moves most, up or down. In, Ga and Zn count as bonded to O within 2.65, 2.35 and 2.5 Å, and to H within 2.45, 2.2 and 2.25, and H to O within 1.3.", "film's_making": "The film is modelled by 7 cubic, periodic and stoichiometric cells of 180 atoms, with no surface and no hydrogen of their own. A learned potential cooled each from a melt, at 30 K/ps from 1,900 to 700 K, at no pressure. Most compositions were cooled more slowly, but those like this one then tend to crystallise. 5 more of this film's cells were dropped for beginning to crystallise. r²SCAN relaxed the cells to zero pressure, though a cube keeps a shear stress of about 1 GPa, and aged them: it put a vacancy (neutral, and +2) or a proton at each O, or a hydride beside each metal atom, relaxed, undid that and relaxed again, and kept any form that was over 0.04 eV lower with no O–O or metal–metal bond. A wider search can still find lower ones. A sputtered or ALD film isn't made so, and its structure may differ.", "known_errors": "An initial-state shift can have the wrong sign beside a defect: in our first 450 or so defects, r²SCAN's hole added 0.4 to 1.0 eV at a hydroxyl, and took 0.3 to 1.0 eV from a metal with trapped electrons, 0.2 ± 0.1 from a hydride's metal and 0.1 ± 0.2 from an O beside a vacancy. Beside a charged defect that was alone, with no free carriers, the shifts would be roughly 0.2 eV higher for each positive charge and lower for each negative one, which can be 100% of them, and that isn't added. The few drawn atoms leave the zero of the shifts with a hole unsure by about 0.04 eV, or 8% of a shift of 0.5 eV. In five defects' cells, a cutoff of 600 eV or four k-points moved r²SCAN's shifts by at most 0.01 eV, or 2% of their mean size. Between gases, such shifts were within about 5% of those of PySCF with all electrons, though each metal had only two or three gases. No larger cell was tried, and no second code has repeated a film.", "lab_check": "Against hydroxyls' measured O 1s shifts in eight crystalline hydroxides and oxyhydroxides, r²SCAN's were 14% (0.16 eV) off on average, mostly too small, which passes our bar of 25%. LAK's and HSE06's were 12% off. In amorphous InGaZnO₄, ZnGa₂O₄ and ZnAl₂O₄, seven separations of O 1s from a metal's line, less the same in that metal's own oxide, were 92% (0.23 eV) off in r²SCAN, which misses that bar, though the sources themselves scatter by 0.1 to 0.3 eV. The shifts of metal–metal bonds in GaSe and InSe had the right sign and were 33% too small, but are too few for a test. No shift at a vacancy or a hydride was checked.", "series": "XPS shifts: oxygen vacancies in amorphous In₂O₃", "cell": {"name": "cell 5, site 125, from a later search", "atoms_with_no_defect": "In72 O108", "side_Å": 13.43, "film's_density_g/cm³": 6.77}, "charge": "+2", "metals_about_the_vacant_site_in_the_perfect_film": "In3", "atoms_within_4_Å_of_the_defect_or_described_below,_by_their_numbers_in_this_cell,_xyz_in_Å": "the vacant site: 0.00 0.00 0.00; O 149: -1.56 -0.32 -0.60; In 30: -1.16 1.48 0.74; In 61: -0.08 -1.30 -1.64; O 143: 0.93 1.79 0.90; In 8: 2.07 0.06 0.83; O 100: 1.93 -1.15 -0.86; O 115: 1.13 -1.49 2.09; O 168: -1.45 0.37 2.56; O 90: -1.74 2.45 -1.15; In 10: -2.97 -0.87 1.32; O 125: 0.60 2.06 -2.64; O 146: 0.12 -3.32 -0.80; O 157: -1.76 -2.51 1.65; In 59: 0.15 -3.29 1.36; O 142: -3.42 1.08 0.58; O 139: 0.53 -0.73 -3.54; In 49: 0.09 -0.54 3.68; In 39: -3.21 0.97 -1.65", "atoms": [{"line": "O 1s of atom 143", "is": "the most changed O within 4 Å", "neighbours_(and_how_many_O_each_metal_has)": "In at 2.07 Å (5 O), In at 2.12 Å (6 O), In at 2.15 Å (6 O)", "from_the_defect_Å": 2.21, "in_the_perfect_film": "In at 2.10 Å (6 O), In at 2.24 Å (6 O), In at 2.31 Å (6 O), In at 2.31 Å (6 O)", "moved_from_there_Å": 0.68, "initial-state_shift_in_r²SCAN_eV": 0.29, "of_which_the_change_from_the_perfect_film_eV": 0.46, "shift_with_the_hole_eV": {"r²SCAN": 0.32, "LAK": 0.37, "HSE06": 0.33}}, {"line": "In 3d of atom 8", "is": "the most changed metal within 4 Å", "neighbours": "O at 2.07, 2.08, 2.12, 2.17 and 2.21 Å; nearest metal In at 3.12 Å", "from_the_defect_Å": 2.23, "in_the_perfect_film": "O at 2.08, 2.15, 2.18, 2.19, 2.24 and 2.27 Å; nearest metal In at 3.17 Å", "moved_from_there_Å": 0.16, "initial-state_shift_in_r²SCAN_eV": 0.03, "of_which_the_change_from_the_perfect_film_eV": 0.39, "shift_with_the_hole_eV": {"r²SCAN": 0.06, "LAK": 0.05, "HSE06": 0.08}}], "other_atoms_within_4_Å": {"columns": "the atom (and its neighbours), its distance from the defect in Å, its initial-state shift in r²SCAN, and the change in that from the perfect film, in eV", "rows": ["O 149 (In4) 1.70 0.35 0.45", "In 30 (6 O) 2.03 0.17 0.14", "In 61 (5 O) 2.10 0.17 0.29", "O 100 (In4, was In3) 2.40 0.17 0.40", "O 115 (In4) 2.80 0.33 0.09", "O 168 (In4) 2.96 -0.03 0.14", "O 90 (In4) 3.22 0.10 0.04", "In 10 (6 O) 3.37 -0.21 0.04", "O 125 (In3) 3.40 0.12 0.13", "O 146 (In4) 3.42 0.32 0.17", "O 157 (In3) 3.48 -0.40 -0.14", "In 59 (6 O) 3.56 -0.31 -0.12", "O 142 (In4) 3.63 -0.20 -0.04", "O 139 (In3) 3.65 -0.26 -0.04", "In 49 (5 O) 3.72 -0.10 -0.01", "In 39 (6 O) 3.73 0.13 0.04"]}, "initial-state_shifts_in_r²SCAN_of_the_cell's_107_O": {"mean_change_from_the_perfect_film_of_the_11_within_4_Å_eV": 0.15, "greatest_eV": {"here": 0.79, "at_the_same_sites_in_the_perfect_film": 0.71}, "number_over_+0.8_eV": {"here": 0, "at_the_same_sites_in_the_perfect_film": 0}}, "rough_addition_to_the_shifts_beside_the_defect_if_it_were_alone,_with_no_background_or_free_carriers,_as_a_point_charge_in_the_film's_calculated_static_permittivity_eV": 0.31, "mean_seconds_for_one_hole_on_16_vCPUs,_with_the_last_two_starting_from_r²SCAN's_orbitals": {"the start in PBEsol": 168, "r²SCAN": 255, "LAK": 368, "HSE06": 1570}, "run_times": ["r²SCAN ground state, with core levels and field gradients, in VASP, 2 runs (179 to 180 atoms): 654 to 911 s each on 16 vCPUs (AMD EPYC, Intel Xeon).", "single points with a core hole in r²SCAN, then LAK, then HSE06, in VASP, 2 runs (179 atoms): 2,233 to 2,491 s each on 16 vCPUs (AMD EPYC, Intel Xeon).", "LAK ground state, with core levels and field gradients, in VASP (179 atoms): 859 s on 16 vCPUs (AMD EPYC).", "HSE06 ground state, with core levels and field gradients, in VASP (179 atoms): 2,853 s on 16 vCPUs (AMD EPYC)."]}